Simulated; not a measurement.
{"formula": "Rh4Zn2InGa", "space_group": "P4/mmm", "property": "orbital make-up of the electronic states", "method": {"name": "r²SCAN, with Löwdin's projections of the states", "program": "our DFT code", "known_error": "In our tests on 61 crystals, our DFT code and VASP agreed within 0.05 eV on a centre and 1 point on a share nine times in ten, but another choice of orbitals often changes a share by 10 to 60% of itself, and typically moves a centre by 0.1 eV, or by 0.3 for an early metal's d and 0.7 for a metal's p."}, "notes": ["Our DFT code projects the states on free atoms' orbitals, made orthogonal by Löwdin's method, and our own script averages over energy, so counts and shares are approximate.", "A shell's centre is the mean energy of the middle 80% of its filled states, over all its element's atoms, and its marks are the means around their 10% and 90% points. Its count includes its share of the bonds, so a formally empty shell has one too.", "In our tests against measurement (in arXiv:1505.05245 and arXiv:2007.11150), r²SCAN put the d states of Zn and Cd 1.6 to 3.2 eV too high.", "Energies are from the Fermi level, and states are counted down to −12 eV, or −17 for Zn 3d, In 5s, In 5p, Ga 4s and Ga 4p. A shell may have gaps between its marks, so its centre is a mean and needn't be a level. Weight in a distant band can pull a mark far out, and the centre too.", "Densities of states are of both spins, and are converged to about 5%, except beside narrow peaks and in dips. Those at the Fermi level are averaged over about 0.1 eV, so beside a steep edge they take in its tail.", "The rest of the states lies in shells that aren't named, such as most elements' outer s, or in no orbital, as between the atoms. Most metals' empty p shells aren't projected on, so their neighbours' counts and shares take in part of that weight.", "These states are calculated without spin–orbit coupling, which would split In 5p."], "values": {"filled_shells": {"Rh 4d": {"electrons_per_atom": 8.6, "centre_eV": -2.24, "lower_mark_eV": -4.6, "upper_mark_eV": -0.8}, "Zn 3d": {"electrons_per_atom": 10.0, "centre_eV": -7.05, "lower_mark_eV": -7.3, "upper_mark_eV": -6.3}, "In 5s": {"electrons_per_atom": 1.1, "centre_eV": -6.63, "lower_mark_eV": -8.5, "upper_mark_eV": -2.8}, "In 5p": {"electrons_per_atom": 2.3, "centre_eV": -3.82, "lower_mark_eV": -6.9, "upper_mark_eV": -1.2}, "Ga 4s": {"electrons_per_atom": 1.2, "centre_eV": -7.23, "lower_mark_eV": -8.9, "upper_mark_eV": -3.4}, "Ga 4p": {"electrons_per_atom": 2.3, "centre_eV": -3.86, "lower_mark_eV": -6.8, "upper_mark_eV": -1.3}}, "states_at_the_fermi_level_per_eV_per_atom": 0.29, "mean_states_per_eV_per_atom_in_ranges_from_the_fermi_level": {"−1.5 to 0 eV": 1.05, "−0.3 to 0 eV": 0.33, "0 to 0.3 eV": 0.27, "0 to 1.5 eV": 0.3}, "shares_at_the_fermi_level_percent": {"Rh 4d": 76, "In 5p": 6, "Ga 4p": 5, "In 5s": 1, "Ga 4s": 1, "Zn 3d": 1, "the rest": 9}, "states_at_the_fermi_level_per_eV_per_atom_of_its_element": {"Rh 4d": 0.45, "Zn 3d": 0.012, "In 5s": 0.031, "In 5p": 0.13, "Ga 4s": 0.026, "Ga 4p": 0.13}}, "structure": {"cell": {"a": 4.292, "c": 6.132}, "sites": [["Rh", "4i", 0, 0.5, 0.2376], ["Zn", "1a", 0, 0, 0], ["Zn", "1d", 0.5, 0.5, 0.5], ["In", "1b", 0, 0, 0.5], ["Ga", "1c", 0.5, 0.5, 0]], "relaxed_in": "r²SCAN", "starting_structure": "a calculated one from the Open Quantum Materials Database"}, "ground_state": {"method": "r²SCAN", "program": "our DFT code", "energy_above_hull_meV_per_atom": 6, "magnetic_order": "none"}, "notes_on_the_results": {"notes": ["Within 1.5 eV of the Fermi level the density of states, per eV and atom and averaged over about 0.1 eV, is highest (1.84) at −1.10 eV. It stays above half of that from −2.38 to −0.68 eV, which reaches beyond those 1.5 eV. Within 1.5 eV of the Fermi level it is lowest (0.14) at +0.45 eV."]}, "run_times": {"this_property": ["Our DFT code, r²SCAN single point with density of states (8 atoms, 384 k-points, 2,475-point k-mesh for the density of states): 34 s on 4 vCPUs (AMD EPYC)."]}}